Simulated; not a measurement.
{"formula": "Mg6RhPt2", "space_group": "P-3m1", "property": "optical response and colour of a metal", "method": {"name": "r²SCAN", "program": "dft", "known_error": "In our tests on 21 metals, its reflectance near 633 nm missed the measured one by 4 percentage points in the median, but by 19 to 28 in copper, TiN and AuAl₂, and in an earlier test by 38 in VN."}, "notes": ["The spectrum is that of independent particles, without local fields or spin–orbit coupling. The free electrons' damping isn't calculated, but taken as 0.1 eV. The transitions between bands are smeared by 0.1 eV, and their lifetimes, which would smooth peaks and dips, are left out.", "A reflectance is a flat surface's at normal incidence, and the colour is that of its mirror reflection in daylight. They and ε are means over polarisations. The film is free-standing and has that mean ε, and the sunlight is AM1.5G. The sphere is far smaller than the wavelength, and a value for a range is a mean over photon energy.", "The lowest plasmon is taken as the first energy at which ε₁ rises through zero with an ε₂ under 2, or under 5 if that zero is sharp. The strongest peak of energy loss can lie far higher. Over 8 eV ε₁ often grazes zero, so the plasmon can be many eV wide, and another zero could have counted. Its energy hasn't been tested against measurement."], "values": {"unscreened_plasma_energy_of_free_electrons_eV": 5.22, "least_unscreened_plasma_energy_over_polarisations_eV": 4.97, "polarisation_of_plasmon_and_onset": "none, as they are those of the mean ε", "lowest_plasmon_eV": 13.51, "interband_onset_eV": null, "reflectance_percent": {"450 nm": 56, "550 nm": 56, "633 nm": 61, "650 nm": 62}, "permittivity_at_633_nm": {"ε1": -7.4, "ε2": 13}, "interband_ε2": {"0.5 eV": 54, "0.75 eV": 55, "1 eV": 44, "1.25 eV": 25, "1.5 eV": 18, "2 eV": 13, "3 eV": 9.2, "5 eV": 5.1}, "plasmonic_quality_−ε1/ε2_at_633_nm": 0.56, "colour_CIELAB": {"L*": 80, "a*": 2, "b*": 1, "C*": 3}, "sunlight_absorbed_by_an_opaque_piece_percent": 33, "daylight_through_a_10_nm_film_percent": 31, "width_of_hyperbolic_range_eV": 0.0, "absorption_of_a_small_sphere_in_water_um2_per_um3": {"400 to 700 nm": 22, "700 to 1350 nm": 4.6}, "mean_interband_ε2_from_800_to_2500_nm": 39}, "structure": {"cell": {"a": 4.539, "c": 8.455}, "sites": [["Mg", "2c", 0, 0, 0.2974], ["Mg", "2d", "1/3", "2/3", 0.0868], ["Mg", "2d", "1/3", "2/3", 0.4333], ["Rh", "1a", 0, 0, 0], ["Pt", "2d", "1/3", "2/3", 0.7563]], "relaxed_in": "r²SCAN", "starting_structure": "a calculated one from the Alexandria database"}, "ground_state": {"method": "r²SCAN", "program": "dft", "energy_above_hull_meV_per_atom": 53, "magnetic_order": "none"}, "notes_on_the_results": {"notes": ["The free electrons' plasma energy is 5.22 eV (5.3 across c and 5.0 along c). The mean ε₁ first rises through zero at 8.64 eV, but with an ε₂ of 2.5 that is too damped to count as a plasmon. With such a loss a zero counts only if its width is under a fifth of its energy, and this one's width is more than that energy. The lowest zero that is sharp, or has little loss, is the plasmon at 13.51 eV.", "The mean ε₂ of the transitions between bands is already over 1 at 0.3 eV, the lowest energy that is looked at, so no onset is given. A clear window, in which it stays under 1 just above the plasmon, is looked for only where the plasmon lies under 5 eV.", "The absorption of a small sphere of it in water has no strong, clear peak between 0.5 and 5 eV, but rises to 100 μm² per μm³ by 5 eV. The sphere's plasmon needs ε₁ near −3.5 and a small ε₂."]}, "run_times": {"this_property": ["r²SCAN single point with independent-particle optics (9 atoms, 450 k-points, 119 bands, k·p interpolation between the k-points): 76 s on 4 vCPUs (AMD EPYC)."]}}